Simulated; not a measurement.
{"formula": "MgB7", "space_group": "Imma", "property": "vacancy", "of": {"defect": "B vacancy", "site": ["B", "8h", 0, 0.0825, 0.1761], "charge": 0}, "method": {"name": "r²SCAN supercell, relaxed in a fixed cell", "program": "dft", "known_error": "In 25 pure metals the vacancy's energy was 0.3 eV from the measured one on average and up to 1.1 eV off, and five vacancies other than O's in compounds with a gap were 0.2 to 1.1 eV too low; no alloy or metallic compound was checked, and of magnetic compounds only two oxides, whose O vacancies were 0.3 and 0.9 eV too high."}, "notes": ["It is in a supercell of 128 atoms that repeats every 10.1 Å.", "In the compound the chemical potential of B is at most its element's, and wherever it is lower, the vacancy costs less by as much.", "Only the neutral defect was calculated, though in a crystal with a gap a charged one may cost less.", "An element's sites are numbered in the order in which the structure lists them.", "The remaining notes are on the crystal's structure and ground state.", "The gap in r²SCAN is typically 20 to 30% too narrow, by our tests."], "values": {"formation_energy_with_its_atom_put_in_its_element_eV": 3.41, "the_same_with_no_atom_moved_eV": 4.4, "element_as": "α-rhombohedral B (space group R-3m)", "change_of_net_moment_muB": 1.0}, "structure": {"cell": {"a": 5.957, "b": 10.436, "c": 8.1}, "sites": [["Mg", "4c", 0.25, 0.25, 0.25], ["Mg", "4e", 0, 0.25, 0.6348], ["B", "8h", 0, 0.0825, 0.1761], ["B", "8h", 0, 0.1411, 0.3843], ["B", "8h", 0, 0.1662, 0.9755], ["B", "16j", 0.1557, 0.0637, 0.8368], ["B", "16j", 0.2468, 0.078, 0.0447]], "relaxed_in": "r²SCAN", "starting_structure": "a measured one from the Crystallography Open Database"}, "ground_state": {"method": "r²SCAN", "program": "dft", "energy_above_hull_meV_per_atom": 0, "magnetic_order": "none"}, "notes_on_the_results": {"notes": ["Of the sites that DFT relaxed, the cheapest is B1.", "Relaxing moves the nearest atoms: 6 B by 0.02 to 0.37 Å outwards.", "The crystal's gap in r²SCAN is 1.69 eV, and the vacancy leaves 1.0 electrons in it, about 0.3 eV above the valence band, and 3.0 empty states in it, about 0.9 eV above the valence band.", "A learned potential (PET-OMat) gave DFT its first guesses, and found no other low minimum by pushing the atoms around this vacancy. From the undistorted crystal, DFT reached the same energy. Also relaxed: B5, 0.78 eV higher (its largest move is B's 0.21 Å and its highest filled level lies about 0.4 eV above the valence band); B2, 1.05 eV higher (its largest move is Mg's 0.80 Å, its tightest new contact is B–Mg at 2.29 Å and its highest filled level lies about 0.8 eV above the valence band). Further sites were relaxed only with that potential, which puts B4 and B3 higher, though it can misrank them."]}, "run_times": {"this_property": ["The learned potential PET-OMat, relaxations of a supercell with a vacancy (127 atoms, 5 defect positions): 45 s on 16 vCPUs (AMD EPYC).", "r²SCAN relaxation in a fixed cell, 11 runs (8 k-points): from 56 s (128 atoms, 4 steps) to 5.9 min (127 atoms, 10 steps) on 16 vCPUs, summing to 35 min.", "r²SCAN single point, 15 runs: from 4 s (32 atoms, 64 k-points) to 2.4 min (127 atoms, 8 k-points, spin-polarised) on 16 vCPUs, summing to 22 min.", "r²SCAN single point (32 atoms, 32 k-points): 11 s on 4 vCPUs (AMD EPYC).", "Together these used 15 vCPU-hours.", "Its runs, timed or not, include those on the perfect crystal, but not any shared ones behind its element's energy."]}}